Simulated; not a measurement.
{"formula": "PdTe0.25Bi0.75", "space_group": "P6_3/mmc", "property": "random alloy", "of": {"alloy": "PdTe1-xBix", "x": 0.75}, "method": {"name": "r²SCAN on a special quasirandom cell of 64 atoms, at 0 K and without the entropy of mixing", "program": "The DFT code, and icet 4.0 for the arrangement", "known_error": "We have no test on such alloys, and in our tests on eight alloys of two metals, the mixing energy missed the measured or fitted one by 17 meV per atom on average, and by 48 in Cu–Au."}, "notes": ["Neither end member was found to have moments, and the cell was calculated without spin.", "The distances are means over each shared site's 6 nearest atoms.", "The formation energy is relative to fcc Pd (ferromagnetic in r²SCAN, unlike the real metal; the moments lower that metal by about 10 meV per Pd atom), rhombohedral Bi and trigonal Te."], "structure": {"cell": {"a": 4.252, "c": 5.723}, "sites": [["Pd", "2a", 0, 0, 0], [{"Te": 0.25, "Bi": 0.75}, "2c", "1/3", "2/3", 0.25]], "relaxed_in": "r²SCAN", "starting_structure": "one between the relaxed PdTe and PdBi, both begun in the structure of PdTe, which is a measured one from the Crystallography Open Database"}, "values": {"mixing_energy_meV_per_atom": -6.2, "interaction_parameter_eV_per_shared_site": -0.066, "formation_energy_eV_per_atom": -0.318, "density_g_per_cm3": 10.94, "volume_Å3_per_atom": 22.4, "volume_above_vegards_law_percent": 0.0, "mean_nearest_neighbour_distances_Å": {"Pd–Te": 2.8, "Pd–Bi": 2.86}}, "ground_state": {"method": "r²SCAN", "program": "dft", "energy_above_hull_meV_per_atom": 8}, "notes_on_the_results": {"notes": ["Among measured and predicted phases the hull is of PdBi (P6_3/mmc) and Pd2BiTe (P-6m2), and lies 14 meV per atom below the end members in this structure, from which the mixing energy is taken.", "The mixing energy takes the end members on the cell's own k-points, and would be −6.6 meV per atom with them on their usual meshes. In our tests on small cells of metals, the k-points left errors of up to 4 meV per atom in the mixing energy.", "The structure is the supercell's average, in PdTe's symmetry, and the atoms lie up to 0.14 Å from its sites. A learned potential took the relaxation's first steps, and DFT finished it."]}, "run_times": {"this_property": ["r²SCAN single point, 4 runs (4 atoms): from 3 s (486 k-points, light settings) to 6 s (486 k-points, spin-polarised, light settings) on 4 vCPUs, summing to 18 s.", "r²SCAN relaxation, 2 runs (4 atoms, 4 steps): 4 s (567 k-points) and 21 s (3,072 k-points) on 4 vCPUs.", "r²SCAN single point with band energies (4 atoms, 700 k-points, bands at 218 k-points): 25 s on 4 vCPUs (Intel Xeon Platinum 8259CL).", "r²SCAN single point with density of states (4 atoms, 1,960 k-points): 7 s on 4 vCPUs (AMD EPYC 9R45).", "r²SCAN+SOC single point with density of states (4 atoms, 1,960 k-points): 9 s on 16 vCPUs (AMD EPYC).", "The learned potential PET-MAD, first guess at the structure, which DFT may not use (4 atoms): 11 s on 4 vCPUs (Intel Xeon).", "r²SCAN single point, 4 runs (4 atoms): from 8 s (108 k-points, spin-polarised) to 12 s (384 k-points, spin-polarised, light settings) on 4 vCPUs (Intel Xeon), summing to 39 s.", "r²SCAN single point, 3 runs: from 28 s (4 atoms, 1,280 k-points) to 9.9 min (64 atoms, 80 k-points) on 16 vCPUs (Intel Xeon), summing to 11 min.", "r²SCAN relaxation (4 atoms, 567 k-points, 5 steps): 14 s on 4 vCPUs (Intel Xeon).", "r²SCAN relaxation, 2 runs (4 steps): 12 s (4 atoms, 3,072 k-points) and 6.2 min (64 atoms, 36 k-points) on 16 vCPUs (Intel Xeon).", "r²SCAN single point with band energies (4 atoms, 567 k-points, bands at 218 k-points): 12 s on 4 vCPUs (Intel Xeon).", "The learned potential PET-MAD, relaxations of the shaken end members, with the choice of their supercell (64 atoms): 31 s on 4 vCPUs (Intel Xeon).", "icet and the learned potential PET-MAD, search for a special quasirandom structure, and its relaxation to start DFT from (64 atoms): 36 s on 4 vCPUs (Intel Xeon).", "Together these used 4.9 vCPU-hours.", "Of these, the runs added for a random alloy's supercell (methods run: r²SCAN, a learned potential) used 4.8 vCPU-hours.", "A calculation may also rest on runs that weren't added for it.", "Its runs, timed or not, include those on its pure end members."]}}